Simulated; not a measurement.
{"material": "amorphous SiO₂/largely crystalline HfO₂ with an oxide layer of 75% Mo and 25% Ta", "family": "dipole layers between amorphous silica and largely crystalline hafnia", "design": {"dopant": "Ta", "codopant": "Mo", "share": 75}, "added_cations_1e14_per_cm2": {"Mo": 5.44, "Ta": 1.81}, "method": "Learned potentials made this structure. NEP89 quenched the two films, and PET-MAD relaxed them, and then, with every mass set to 25 u, melted the middle of the stack at 5000 K, held it at 3200 K for 4.5 ps, cooled it to 1400 K in 9 ps and then to 100 K, and relaxed it. r²SCAN at 500 eV (PAW, Γ point, dipole correction) then relaxed it for up to 12 steps, towards 0.12 eV/Å. Atoms tagged 0 stayed where the potentials put them, and those tagged 2 moved as one body. The undoped stacks' and crystalline oxides' values were calculated beforehand in the DFT code, with the same PAW files. A threshold shift is the vacuum step of a blank, which is the same stack with a layer of HfO₂, less this stack's.", "check_against_measurements": "This method missed its check: for six elements, differences between mean shifts were 0.32 V off, where 0.25 was allowed and predicting no change gives 0.44. That supports a large change's direction, and not its size. The other quantities are unchecked. No measured shift was compared for Mo.", "limits": "There is no silicon channel, gate metal or fixed charge, and the layer was put at the interface by hand. The potentials have no explicit long-range electrostatics. PET-MAD's energies favour large dipoles more than r²SCAN's do, so it probably exaggerates differences between layers. The slab's free faces can set its gap. The melt's height is fixed by an assumed volume for each oxide, which the added thickness mostly repeats.", "note": "This is one small glass. Its step scatters from glass to glass by 0.6 to 1.2 V, depending on the layer, so only the mean of many is a prediction. A state's shares are as the DFT code divides it among the atoms, and another division would give other shares.", "zero_of_the_shifts": "The blank only adds HfO₂ to HfO₂, which should shift nothing, yet its vacuum step lies 0.26 ± 0.05 V from that of the stack with no layer, for an unknown cause. So the zero of these shifts is unsure by about that much, and those from the blank were mostly more negative than the measured ones.", "threshold_shift_of_all_cells_V": {"mean": -0.42, "standard_error": 0.08, "cells": 127, "mean_from_the_stack_with_no_layer": -0.156}, "r2SCAN": {"vacuum_step_hafnia_less_silica_eV": -0.575, "slab_gap_eV": 2.035, "highest_filled_state_shares": {"O": 0.96, "Si": 0.0, "Hf": 0.04, "Mo": 0.0, "Ta": 0.0}, "lowest_empty_state_shares": {"O": 0.37, "Si": 0.02, "Hf": 0.01, "Mo": 0.59, "Ta": 0.01}, "threshold_shift_V": -0.441, "largest_force_left_eV_per_angstrom": 0.104, "dopants": {"Mo": {"effective_coordination_number": 4.15, "oxygen_bond_angstrom": 1.801, "share_of_its_oxygens_on_Si": 0.19, "share_of_its_oxygens_on_Hf": 0.42}, "Ta": {"effective_coordination_number": 5.08, "oxygen_bond_angstrom": 1.946, "share_of_its_oxygens_on_Si": 0.18, "share_of_its_oxygens_on_Hf": 0.45}}, "Si_O_Si_bridges": 43, "oxygens_on_one_Si": 10, "O_O_bonds": 0}, "structure_from_the_learned_potentials": {"cell_angstrom": [10.5, 10.5, 31.0], "elements": "O Si O O O Si Si Si Si O O Si O O O O Si O O O O O O Si O Si O O O O O Si O O O O Si O O Si O O Si O Si Si O O O Si Si Si Si O Si Si O Si O O O Si Si O O O O O O O O O O Hf O O O Hf Hf Hf O O O Hf O O O O Hf Hf Hf Hf O Hf Hf O O O O O Hf Hf O O O Hf Hf Hf O O O O O O O Hf O O O O O O O Hf O O Hf Hf Hf O O Hf O O O O Hf O O O O O O Hf O O O O O Mo O O Mo Mo O O O O O O O Mo O O Ta O O O O Mo O O Ta O Mo", "tags": "1001110111111100000110001101011101111010101110000101000111010000011100012222111221212111111121221122212122212222111211122112121221112211221122121111111111111111111111111111111", "positions_angstrom": [[3.463, 0.056, 10.06], [4.524, 10.298, 6.01], [1.972, 4.996, 6.556], [0.865, 0.303, 10.616], [1.94, 4.94, 10.767], [3.618, 3.034, 12.345], [3.104, 3.962, 7.126], [9.872, 6.332, 13.734], [5.988, 8.974, 10.994], [0.576, 8.134, 10.744], [8.623, 6.521, 12.736], [0.599, 9.486, 11.594], [2.737, 1.744, 11.98], [7.297, 2.503, 10.214], [4.598, 0.019, 7.648], [3.506, 0.895, 5.347], [0.924, 6.164, 7.021], [7.426, 4.479, 6.403], [9.435, 8.549, 8.72], [0.369, 5.299, 12.988], [6.461, 0.011, 11.322], [1.912, 10.171, 6.952], [0.801, 6.593, 8.59], [9.848, 1.529, 6.354], [4.608, 7.901, 16.851], [8.006, 6.487, 11.256], [3.828, 8.836, 5.786], [7.885, 8.042, 14.875], [4.62, 3.964, 6.459], [2.732, 4.18, 13.081], [4.274, 6.168, 10.747], [10.284, 7.435, 9.52], [3.237, 8.404, 8.305], [4.733, 2.586, 13.427], [4.803, 6.651, 13.532], [2.494, 6.806, 12.492], [2.4, 0.398, 11.217], [7.57, 10.186, 7.603], [5.434, 1.788, 18.074], [2.565, 8.672, 6.83], [7.116, 7.836, 11.149], [9.697, 3.078, 6.761], [6.041, 0.416, 18.698], [4.667, 8.548, 11.858], [4.063, 7.062, 12.121], [2.15, 1.126, 6.23], [9.974, 0.565, 7.668], [9.91, 5.659, 6.637], [6.497, 2.114, 6.99], [3.472, 4.842, 10.168], [7.138, 0.727, 6.42], [7.65, 1.065, 10.896], [8.919, 4.444, 7.109], [8.658, 4.427, 8.728], [4.135, 9.626, 8.933], [7.342, 4.048, 9.649], [5.499, 8.965, 9.465], [1.83, 5.324, 12.349], [6.092, 4.233, 8.605], [2.078, 9.685, 12.31], [2.488, 2.455, 7.126], [8.942, 10.105, 8.486], [6.124, 3.7, 7.062], [1.508, 7.546, 6.347], [8.492, 1.073, 5.575], [7.221, 5.104, 10.884], [8.639, 0.226, 9.94], [9.217, 6.479, 10.208], [3.309, 4.565, 8.592], [6.03, 0.002, 5.474], [0.724, 1.404, 5.497], [4.21, 3.597, 10.943], [3.586, 2.584, 23.835], [5.336, 3.701, 24.116], [0.089, 5.111, 23.634], [5.329, 5.072, 25.585], [7.842, 8.99, 19.83], [7.349, 10.223, 21.545], [3.044, 4.409, 17.733], [7.089, 1.118, 25.226], [7.086, 10.362, 23.644], [0.936, 7.996, 17.059], [1.835, 10.322, 25.598], [7.071, 4.686, 21.433], [7.083, 7.835, 23.827], [1.896, 9.147, 22.034], [1.111, 1.052, 20.82], [5.506, 9.225, 21.96], [1.106, 7.02, 19.112], [3.696, 9.659, 21.257], [10.267, 2.564, 21.467], [6.574, 3.544, 17.835], [3.574, 5.112, 23.635], [8.755, 0.739, 16.846], [8.839, 3.7, 24.119], [8.832, 5.075, 25.586], [1.821, 3.457, 21.919], [5.226, 4.144, 21.939], [8.841, 10.322, 25.596], [5.336, 10.323, 25.599], [5.333, 8.953, 24.126], [3.388, 5.34, 21.416], [3.583, 10.36, 23.642], [0.254, 7.615, 14.223], [0.088, 2.585, 23.837], [3.579, 6.363, 25.22], [1.836, 3.702, 24.123], [0.09, 9.8, 21.363], [0.088, 10.363, 23.638], [0.082, 7.837, 23.83], [5.34, 2.265, 25.646], [1.828, 7.515, 25.65], [8.556, 2.52, 17.578], [8.864, 8.973, 22.077], [6.681, 0.867, 20.118], [3.587, 1.116, 25.226], [0.468, 2.483, 16.253], [3.333, 4.125, 19.785], [1.755, 6.222, 20.798], [1.839, 2.265, 25.653], [5.334, 7.513, 25.648], [0.087, 8.583, 19.84], [7.305, 4.001, 19.628], [7.081, 6.366, 25.215], [3.035, 6.452, 18.314], [7.079, 5.111, 23.63], [9.664, 4.329, 18.172], [8.834, 8.953, 24.122], [0.088, 1.114, 25.226], [5.086, 9.605, 19.069], [1.004, 5.011, 17.8], [2.642, 2.315, 20.437], [7.09, 2.586, 23.832], [8.829, 7.515, 25.647], [6.344, 7.027, 18.739], [8.396, 7.674, 17.391], [1.832, 8.953, 24.123], [3.582, 7.836, 23.836], [9.216, 5.724, 15.097], [2.118, 0.028, 16.082], [1.833, 5.073, 25.596], [8.837, 2.266, 25.653], [8.724, 3.719, 22.036], [0.082, 6.367, 25.22], [4.881, 0.528, 15.38], [7.96, 5.026, 17.218], [9.857, 9.664, 12.616], [10.347, 3.295, 19.704], [3.306, 2.83, 16.126], [7.992, 7.337, 19.342], [3.317, 5.589, 15.789], [7.21, 10.427, 17.64], [4.776, 2.203, 15.262], [9.431, 0.698, 13.679], [9.593, 6.189, 19.133], [2.911, 8.156, 14.908], [6.267, 2.969, 15.761], [2.89, 8.625, 19.609], [2.349, 2.237, 18.374], [4.976, 4.632, 17.703], [7.678, 6.537, 20.938], [1.391, 1.321, 17.099], [9.113, 0.912, 21.435], [0.225, 1.747, 13.679], [4.403, 7.682, 18.875], [8.212, 1.156, 14.935], [8.432, 1.408, 12.277], [6.098, 6.253, 15.683], [4.539, 6.755, 20.587], [4.25, 6.96, 15.345], [3.957, 1.037, 20.938], [10.122, 10.094, 15.329], [1.116, 8.778, 15.478], [0.08, 0.458, 17.926], [7.83, 6.722, 15.951]]}, "structure_after_r2SCAN": {"cell_angstrom": [10.5, 10.5, 31.0], "elements": "O Si O O O Si Si Si Si O O Si O O O O Si O O O O O O Si O Si O O O O O Si O O O O Si O O Si O O Si O Si Si O O O Si Si Si Si O Si Si O Si O O O Si Si O O O O O O O O O O Hf O O O Hf Hf Hf O O O Hf O O O O Hf Hf Hf Hf O Hf Hf O O O O O Hf Hf O O O Hf Hf Hf O O O O O O O Hf O O O O O O O Hf O O Hf Hf Hf O O Hf O O O O Hf O O O O O O Hf O O O O O Mo O O Mo Mo O O O O O O O Mo O O Ta O O O O Mo O O Ta O Mo", "tags": "1001110111111100000110001101011101111010101110000101000111010000011100012222111221212111111121221122212122212222111211122112121221112211221122121111111111111111111111111111111", "positions_angstrom": [[3.478, 0.045, 10.074], [4.524, 10.298, 6.01], [1.972, 4.996, 6.556], [0.919, 0.315, 10.705], [1.961, 4.913, 10.749], [3.689, 3.009, 12.358], [3.104, 3.962, 7.126], [9.886, 6.221, 13.734], [5.992, 8.944, 11.004], [0.649, 8.144, 10.696], [8.625, 6.506, 12.767], [0.657, 9.449, 11.612], [2.89, 1.644, 12.099], [7.324, 2.5, 10.254], [4.598, 0.019, 7.648], [3.506, 0.895, 5.347], [0.924, 6.164, 7.021], [7.426, 4.479, 6.403], [9.435, 8.549, 8.72], [0.368, 5.234, 12.91], [6.451, -0.006, 11.3], [1.912, 10.171, 6.952], [0.801, 6.593, 8.59], [9.848, 1.529, 6.354], [4.678, 7.558, 16.915], [8.031, 6.482, 11.274], [3.828, 8.836, 5.786], [8.012, 7.838, 15.157], [4.62, 3.964, 6.459], [2.743, 4.12, 13.062], [4.321, 6.109, 10.76], [10.298, 7.442, 9.523], [3.237, 8.404, 8.305], [4.874, 2.68, 13.407], [4.882, 6.466, 13.535], [2.544, 6.741, 12.498], [2.464, 0.358, 11.285], [7.57, 10.186, 7.603], [5.781, 1.415, 17.984], [2.565, 8.672, 6.83], [7.159, 7.838, 11.137], [9.697, 3.078, 6.761], [6.339, 0.041, 18.651], [4.722, 8.464, 11.91], [4.132, 6.965, 12.17], [2.15, 1.126, 6.23], [9.974, 0.565, 7.668], [9.91, 5.659, 6.637], [6.497, 2.114, 6.99], [3.492, 4.813, 10.166], [7.138, 0.727, 6.42], [7.663, 1.042, 10.922], [8.919, 4.444, 7.109], [8.658, 4.427, 8.728], [4.135, 9.626, 8.933], [7.347, 4.039, 9.657], [5.478, 8.932, 9.48], [1.853, 5.276, 12.331], [6.092, 4.233, 8.605], [2.138, 9.609, 12.333], [2.488, 2.455, 7.126], [8.942, 10.105, 8.486], [6.124, 3.7, 7.062], [1.508, 7.546, 6.347], [8.492, 1.073, 5.575], [7.242, 5.106, 10.882], [8.652, 0.227, 9.941], [9.257, 6.485, 10.244], [3.309, 4.565, 8.592], [6.03, 0.002, 5.474], [0.724, 1.404, 5.497], [4.204, 3.535, 10.911], [3.609, 2.194, 23.945], [5.359, 3.311, 24.226], [0.112, 4.721, 23.744], [5.352, 4.682, 25.695], [7.889, 8.626, 19.94], [7.38, 9.851, 21.63], [3.16, 4.196, 17.831], [7.112, 0.728, 25.336], [7.11, 9.971, 23.754], [1.05, 7.787, 17.078], [1.858, 9.932, 25.708], [7.129, 4.316, 21.524], [7.107, 7.445, 23.937], [1.89, 8.752, 22.174], [1.181, 0.645, 21.011], [5.479, 8.95, 22.04], [1.146, 6.672, 19.2], [3.652, 9.548, 21.547], [10.316, 2.154, 21.649], [6.744, 3.225, 17.88], [3.598, 4.722, 23.745], [9.098, 0.516, 16.881], [8.863, 3.31, 24.229], [8.856, 4.684, 25.696], [1.867, 3.1, 22.049], [5.287, 3.795, 22.018], [8.865, 9.932, 25.706], [5.36, 9.933, 25.709], [5.357, 8.563, 24.236], [3.464, 5.03, 21.521], [3.606, 9.97, 23.752], [0.296, 7.462, 14.252], [0.112, 2.195, 23.947], [3.603, 5.973, 25.33], [1.86, 3.312, 24.233], [0.12, 9.411, 21.473], [0.111, 9.972, 23.748], [0.106, 7.446, 23.94], [5.363, 1.875, 25.756], [1.852, 7.125, 25.76], [8.802, 2.25, 17.693], [8.887, 8.592, 22.178], [6.773, 0.476, 20.158], [3.611, 0.725, 25.336], [0.693, 2.175, 16.127], [3.334, 3.865, 19.887], [1.853, 5.967, 20.884], [1.862, 1.874, 25.763], [5.357, 7.122, 25.758], [0.201, 8.284, 19.883], [7.564, 3.716, 19.678], [7.104, 5.975, 25.325], [3.116, 6.226, 18.415], [7.102, 4.721, 23.74], [9.746, 3.991, 18.46], [8.858, 8.563, 24.232], [0.112, 0.724, 25.336], [5.391, 9.226, 18.815], [1.058, 4.718, 17.972], [2.55, 2.054, 20.43], [7.114, 2.196, 23.942], [8.853, 7.125, 25.757], [6.419, 6.661, 18.804], [8.582, 7.255, 17.578], [1.855, 8.563, 24.233], [3.605, 7.446, 23.946], [9.261, 5.497, 15.055], [2.388, -0.266, 16.014], [1.856, 4.683, 25.707], [8.861, 1.875, 25.763], [8.762, 3.321, 22.136], [0.105, 5.977, 25.33], [5.19, 0.418, 15.107], [8.138, 4.716, 17.286], [9.909, 9.549, 12.626], [10.624, 2.879, 19.876], [3.478, 2.503, 16.098], [8.04, 6.968, 19.464], [3.458, 5.281, 15.895], [7.64, 10.119, 17.709], [4.985, 2.084, 15.18], [9.526, 0.598, 13.691], [9.677, 5.839, 19.395], [3.004, 7.825, 14.936], [6.434, 2.871, 15.776], [3.181, 8.488, 19.848], [2.536, 2.038, 18.341], [5.092, 4.243, 17.885], [7.669, 6.188, 21.069], [1.698, 1.099, 16.983], [9.143, 0.537, 21.554], [0.329, 1.632, 13.582], [4.52, 7.448, 19.03], [8.422, 1.059, 15.036], [8.439, 1.289, 12.329], [6.222, 5.944, 15.697], [4.654, 6.377, 20.658], [4.371, 6.668, 15.413], [3.953, 0.858, 20.937], [10.323, 9.959, 15.29], [1.264, 8.557, 15.498], [0.443, 0.235, 17.901], [7.947, 6.402, 16.075]]}, "run_times": ["melt and quench of 2 cells with the learned potential PET-MAD, 64 runs (175 atoms): 2,414 to 6,155 s each on 4 vCPUs (AMD EPYC, Intel Xeon).", "r²SCAN relaxation, 128 runs (175 atoms): 132 to 1,248 s each on 16 vCPUs (AMD EPYC, Intel Xeon).", "HSE06 single point, 4 runs (175 atoms): 655 to 1,782 s each on 16 vCPUs (AMD EPYC, Intel Xeon)."]}